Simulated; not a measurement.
{"formula": "BPO4", "space_group": "I-4", "property": "point defect", "of": {"defect": "O vacancy"}, "method": {"name": "r²SCAN supercell at one k-point, searched from several starting structures in PBEsol, corrected for its size, and set against HSE06's band edges", "program": "VASP 6.6.1, with our DFT code for the band edges and the permittivity, and pydefect 0.10.1 for the correction", "known_error": "Seven anion vacancies' levels were 0.6 eV from measured ones on average; formation energies were 0.5 eV off for Schottky and Frenkel pairs, nearly all in halides, and a like calculation of neutral oxygen vacancies was 0.8 eV off."}, "notes": ["Charges from +2 to −4 were calculated, in a supercell of 78 atoms whose images lie 9.7 Å apart. There, at one mean-value k-point, away from Γ, VASP relaxed 20 defect structures with PBEsol, and then, with r²SCAN, the best at each charge that the defect held. A relaxation stops, often at its first step in the second functional, once it is predicted to gain under 4 meV more in the first or 8 meV in the second, and that gain is counted. One that runs out of steps may have up to 50 meV left. The size correction (after Kumagai and Oba) uses a static permittivity of 4.6 to 5.1 by axis.", "The remaining notes are on the crystal's structure and ground state.", "The gap in r²SCAN is typically 20 to 30% too narrow, by our tests."], "caution": "Some of these results are doubtful; see the notes after them.", "values": {"host_band_gap_eV": 9.52, "stable_charges": [2, 1, 0], "further_charges_may_be_stable": true, "transition_levels": [{"charges": "+2/+1", "above_valence_band_eV": 2.28, "below_conduction_band_eV": 7.24}, {"charges": "+1/0", "above_valence_band_eV": 2.83, "below_conduction_band_eV": 6.69}], "formation_energy_with_fermi_level_at_valence_band_top_eV": {"+2": -3.76, "+1": -1.48, "0": 1.35}, "formation_energy_with_fermi_level_in_mid_gap_eV": 1.35, "growth_for_these_energies": {"favours_the_defect": "most", "chemical_potentials_from_elements_at_0_K_eV": {"O": -3.41}, "in_equilibrium_with": ["elemental P", "solid B₂O₃ from the Materials Project"]}, "opposite_growth": {"chemical_potentials_from_elements_at_0_K_eV": {"O": -1.1}, "in_equilibrium_with": ["O₂ gas at 1000 K and 1 bar"], "adds_to_formation_energy_eV": 2.31}, "unpaired_electrons": {"+2": 0, "+1": 1, "0": 0}, "capture_of_a_carrier": {"charge_before": 1, "captures": "electron", "zero_phonon_line_eV": 6.69, "relaxation_energy_eV": 2.64, "mean_phonon_energy_meV": 84, "huang_rhys_factor": 31.4, "classical_barrier_to_nonradiative_capture_eV": 1.55, "emission_peak_if_radiative_eV": 4.05, "emission_width_at_300_K_eV": 1.15}}, "structure": {"cell": {"a": 4.351, "c": 6.66}, "sites": [["B", "2a", 0, 0, 0], ["P", "2c", 0, 0.5, 0.25], ["O", "8g", 0.1387, 0.2414, 0.1231]], "relaxed_in": "r²SCAN", "starting_structure": "a measured one from the Crystallography Open Database"}, "ground_state": {"method": "r²SCAN", "program": "our DFT code", "energy_above_hull_meV_per_atom": 0, "magnetic_order": "none"}, "notes_on_the_results": {"notes": ["Aligned by the mean electrostatic potential, HSE06's valence-band top lies 0.91 eV below r²SCAN's, and its conduction-band bottom 0.36 eV above r²SCAN's, whose gap is 8.25 eV with the supercell's settings. Unless it is said below, a deep level stays put while those edges move, so its depth changes by that edge's shift.", "At a charge of +2, its nearest B (at first 1.46 Å away) moves about 0.5 Å outwards, and its nearest P (at first 1.53 Å away) moves about 0.6 Å outwards. At a charge of +1, with one unpaired electron and 63% of the atoms' spin on one P and one O, its nearest B (at first 1.46 Å away) moves about 0.45 Å outwards, and its nearest P (at first 1.53 Å away) moves about 0.1 Å outwards. At a charge of 0, its nearest B (at first 1.46 Å away) moves about 0.2 Å inwards, and its nearest P (at first 1.53 Å away) moves about 0.3 Å inwards. At a charge of −2, one O atom nearby moves 1.3 Å away from the site, and then has 1 B at 1.43 Å and 1 P at 1.69 Å, while one other O atom moves 0.8 Å away from the site. At a charge of −3, with one unpaired electron and 44% of the atoms' spin on one P, one O atom nearby moves 1.1 Å away from the site, and then has 1 B at 1.40 Å and 1 P at 1.76 Å, while one other O atom moves 0.9 Å.", "At a charge of −4 it or the atoms near it can rearrange, but the best such structure that was found misses being stable by 0.47 eV where it comes nearest: one P atom nearby moves 1.5 Å, into the empty site, and then has 1 O at 1.71 Å and 1 B at 1.91 Å.", "At a charge of +1 the defect can capture an electron from the conduction-band bottom, which frees 6.69 eV. The atoms then move, by 5.3 amu^½ Å in mass-weighted distance, and give 2.64 eV to phonons, so the emission peaks at 4.05 eV. Of that relaxation, 0.38 eV is the correction for the cell's size, mostly for the ions' polarisation beyond it. The motion and its forces are only those within the cell. By the forces that set off that motion, the phonons' mean energy is 84 meV, and so the Huang–Rhys factor is 31. That makes the band 1.11 eV wide at half its height in the cold, and 1.15 eV at 300 K. The two states' parabolas cross 1.5 eV up, which is the classical barrier to capture without light. Any error in HSE06's gap passes into these energies. Stiff modes rule the phonons' mean energy, so the Huang–Rhys factor is a lower bound. The electron is taken from its band's edge, though by this method it first traps itself in this crystal, by 1.91 eV, which would lower the zero-phonon line by as much. In our tests in GaN, this method's emission peaks were 0.15 to 0.9 eV too low.", "At a charge of −3 the defect has more electrons than its kind usually holds. The extra electrons may be trapped on the host's atoms beside it, and no run shows whether they would be lower if trapped far away.", "At a charge of −2, but for the move of the conduction-band bottom to HSE06's, electrons are bound hardly more deeply than in the perfect crystal, if at all, and may lie on the host. So that charge isn't counted. A charge more negative than −2 would be unusual for this defect, and isn't counted. Whether a charge more negative than 0 is stable isn't known, since that turns on an energy that this method can't give.", "These numbers aren't settled, and are only for information. With the Fermi level at the valence-band top, the formation energy came out at 9.34 eV at a charge of −1, 16.28 eV at −2, 25.43 eV at −3 and 35.41 eV at −4. Counted from the valence-band top, the runs put the level (0/−2) at 7.47 eV and the level (−2/−3) at 9.14 eV.", "O₂ is taken as no richer than at 1000 K and 1 bar, and all else is at 0 K. With the Fermi level less than 1.88 eV above the valence-band top its energy is below zero, so it would form until it had pushed the Fermi level back.", "Only the nearest neighbours are listed, so longer bonds may be left out. HSE06 often makes so wide a gap too narrow, by a few tenths of an eV or, in the widest, by over 2 eV, so levels may lie further from one edge or both than is given, and one just inside the true gap may be missed. The edges' error also passes into the formation energies of charged states, and of those with a shallow or localised carrier."]}, "run_times": {"this_property": ["Our DFT code, r²SCAN single point (6 atoms, 144 k-points): 3 s on 4 vCPUs (AMD EPYC).", "Our DFT code, HSE06 single point with band energies (6 atoms, 75 k-points, bands at 4 k-points): 16 s on 16 vCPUs (AMD EPYC).", "Our DFT code, r²SCAN single point with band energies (6 atoms, 7×7×7 k-mesh, bands at 4 k-points): 8 s on 4 vCPUs (AMD EPYC).", "Our DFT code, r²SCAN DFPT Γ-point phonons, permittivity and Born charges with their ground state (6 atoms, 144 k-points, further k-points of its own for the field's response): 12 s on 4 vCPUs (AMD EPYC).", "pydefect, finite-size charge corrections, 23 runs: 2 to 3 s each on 4 vCPUs, summing to 48 s.", "Its runs, timed or not, include those on the perfect crystal, and any on an element, but not those behind its hull of competing phases."]}}